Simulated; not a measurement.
{"subject": "Segregation of Ag in place of Si to the coincidence interface of Si-terminated CoSi2(111) with Ta-terminated WC-type TaN(0001)", "series": ["Guests in place of Si at the coincidence interface of Si-terminated CoSi2(111) with Ta-terminated WC-type TaN(0001), in which the guest changes", "Ag in place of Si at the interfaces of CoSi2 (fluorite), in which the other material or the faces that meet changes"], "method": "Plane-wave PAW r²SCAN, at a cutoff of 510 eV, with no spin–orbit coupling, zero-point energy or entropy. The periodic cell has 189 sites and one guest for every 0.86 nm² of the interface, 9.9 Å from its images. Its size is fixed, and its second interface, whose atoms are held, is 15.5 Å away across the CoSi2. The learned potential PET-MAD proposed forms at the interface from 78 starts. r²SCAN relaxed 9 of those forms, mostly the likeliest to be lowest. The perfect crystal, in a cell of 96 sites, was searched likewise. Throughout, the perfect crystal included, the guest replaces one Si atom. It may prefer another sort of site, which isn't compared here. A guest beside a vacancy wasn't tried, and a large one may lie lower there. Nor was it tried on the sites of the TaN or inside that, where it may lie lower. Relaxations ran to 0.015 eV/Å, looser than the program's default, on 4 k-points with a Gaussian smearing of 0.25 eV. Each energy is a single point on 24 k-points, at a smearing of 0.15 eV, with a search for lower electronic states, extrapolated to no smearing. In those the program solves a few k-points and interpolates to the rest, which isn't its default, and the search's trials take a coarser mesh. The other cells' meshes are about as dense. The other methods are such single points on r²SCAN's lowest structures, scaled to their own volume of CoSi2: PBEsol (480 eV, lengths × 0.9993) and RPBE (480 eV, lengths × 1.0144). Neighbours are an element's atoms up to 1.25 times as far as its nearest. A segregation energy is a form's energy less that of the guest's lowest form in the perfect crystal, so a negative one means that the interface binds it. Whether the guest would dissolve or precipitate isn't tested.", "known_errors": "In our tests on 6 cases at interfaces, twice the area moved the lowest segregation energy by 0.04 eV on average (8% of the mean size, and at most 0.11 eV), and the change in the work of separation by 0.07 eV on average (8% of the mean size, and at most 0.18 eV). Harder searches on other potentials found a form over 0.05 eV lower, in the bulk or at the interface, in none of 20 random cases, and on the faces in 4 of 20. None of those tests had a compound wire or SiO2. ", "lab_check": "Too few measurements could be compared to pass or fail our segregation energies at interfaces. Against the only one, a loosely measured enthalpy at Al's interface with Al₂O₃, r²SCAN bound the guest too weakly, by 57% of the measured size.", "clean_interface": {"method": "r²SCAN", "surface_cells_of_wire_and_partner": [7, 12], "angle_between_their_shortest_lattice_vectors_deg": 10.9, "wire_strain_percent": 0, "partner_principal_strains_percent": [-2.2, -2.2], "wire_thickness_A": 15.5, "partner_thickness_A": 11.0, "wire_atoms_in_a_full_layer": 21, "wire_atoms_added_at_the_interface": 0, "wires_outer_layers": [{"atoms": 21, "spacing_from_the_partners_first_layer_A": 2.78}], "pairs_across_the_interface": {"Co-N": {"shortest_A": 3.96}, "Co-Ta": {"shortest_A": 2.75, "within_3.55_A": {"pairs_per_nm2": 21.0, "mean_A": 3.06}}, "Si-N": {"shortest_A": 3.57}, "Si-Ta": {"shortest_A": 2.42, "within_3.37_A": {"pairs_per_nm2": 25.7, "mean_A": 2.79}}}, "a_layer_of_the_wire": "It has 3 planes, over which its values are means. The outermost plane is 2.15 Å from the partner's first layer.", "work_of_separation_J_m2": 3.88, "work_of_parting_one_layer_within_the_wire_J_m2": 2.96, "found_by": "learned potentials' searches over translations and the number of the wire's formula units, with the lowest forms relaxed in r²SCAN. The orientation and termination were chosen, and the interface was kept sharp."}, "in_the_perfect_crystal": [{"form": "in place of Si", "r²SCAN": {"site_without_the_guest": {"neighbours": "4 Co at a mean 2.30 Å and 6 Si at a mean 2.66 Å", "Voronoi_volume_A3": 13.5}, "guest_to_neighbours_A": {"Co": [2.42, 2.42, 2.42, 2.42], "Si": [2.71, 2.71, 2.71, 2.71, 2.71, 2.71]}, "guest_Voronoi_volume_A3": 14.8, "largest_move_of_the_host_A": 0.12, "guest_Bader_charge_e": -0.13}}], "at_the_interface": [{"form": "in place of Si, 2.4 Å from the plane", "such_places_per_nm2": 1.17, "r²SCAN": {"site_without_the_guest": {"neighbours": "4 Co at a mean 2.32 Å and 6 Si at a mean 2.68 Å", "Voronoi_volume_A3": 13.5}, "guest_to_neighbours_A": {"Co": [2.51, 2.56, 2.56, 2.59], "Si": [2.61, 2.61, 2.68, 2.71, 2.74, 2.81]}, "guest_Voronoi_volume_A3": 15.2, "largest_move_of_the_host_A": 0.37, "guest_Bader_charge_e": -0.17, "segregation_energy_eV": -0.8}}, {"form": "in place of Si, 2.5 Å from the plane", "such_places_per_nm2": 1.17, "r²SCAN": {"site_without_the_guest": {"neighbours": "4 Co at a mean 2.36 Å and 6 Si at a mean 2.60 Å", "Voronoi_volume_A3": 13.1}, "guest_off_that_site_A": 0.41, "guest_to_neighbours_A": {"Si": [2.43, 2.45, 2.45, 2.59, 2.68, 2.71], "Co": [2.43, 2.8, 2.81, 2.84]}, "guest_Voronoi_volume_A3": 14.6, "largest_move_of_the_host_A": 1.0, "guest_Bader_charge_e": -0.33, "segregation_energy_eV": -0.7}}, {"form": "in place of Si, 2.5 Å from the plane", "such_places_per_nm2": 1.17, "r²SCAN": {"site_without_the_guest": {"neighbours": "4 Co at a mean 2.34 Å and 6 Si at a mean 2.61 Å", "Voronoi_volume_A3": 13.1}, "guest_to_neighbours_A": {"Si": [2.44, 2.59, 2.65, 2.69, 2.71, 2.75], "Co": [2.49, 2.53, 2.62, 2.64]}, "guest_Voronoi_volume_A3": 14.7, "largest_move_of_the_host_A": 0.74, "guest_Bader_charge_e": -0.24, "segregation_energy_eV": -0.66}}, {"form": "in place of Si, 2.4 Å from the plane", "such_places_per_nm2": 1.17, "r²SCAN": {"site_without_the_guest": {"neighbours": "4 Co at a mean 2.33 Å and 6 Si at a mean 2.60 Å", "Voronoi_volume_A3": 12.9}, "guest_to_neighbours_A": {"Co": [2.49, 2.6, 2.62, 2.63], "Si": [2.49, 2.59, 2.6, 2.62, 2.66, 2.69], "Ta": [3.36]}, "guest_Voronoi_volume_A3": 14.4, "largest_move_of_the_host_A": 0.47, "guest_Bader_charge_e": -0.27, "segregation_energy_eV": -0.62}}, {"form": "in place of Si, 2.6 Å from the plane", "such_places_per_nm2": 1.17, "r²SCAN": {"site_without_the_guest": {"neighbours": "4 Co at a mean 2.32 Å and 6 Si at a mean 2.59 Å", "Voronoi_volume_A3": 12.9}, "guest_off_that_site_A": 0.47, "guest_to_neighbours_A": {"Si": [2.44, 2.45, 2.48, 2.63, 2.65, 2.74], "Co": [2.47, 2.76, 2.76, 2.78]}, "guest_Voronoi_volume_A3": 14.5, "largest_move_of_the_host_A": 0.91, "guest_Bader_charge_e": -0.3, "segregation_energy_eV": -0.5}}, {"form": "in place of Si, 2.5 Å from the plane", "such_places_per_nm2": 1.17, "r²SCAN": {"site_without_the_guest": {"neighbours": "4 Co at a mean 2.35 Å and 6 Si at a mean 2.60 Å", "Voronoi_volume_A3": 13.1}, "guest_to_neighbours_A": {"Si": [2.42, 2.53, 2.58, 2.62, 2.66, 2.73], "Co": [2.5, 2.57, 2.64, 2.69]}, "guest_Voronoi_volume_A3": 14.4, "largest_move_of_the_host_A": 0.51, "guest_Bader_charge_e": -0.26, "segregation_energy_eV": -0.49}}, {"form": "off its site, 2.6 Å from the plane, with one Si site (the tightest) left empty 1.8 Å away", "such_places_per_nm2": 1.17, "r²SCAN": {"site_without_the_guest": {"neighbours": "3 Co at a mean 2.20 Å, 3 Si at a mean 2.57 Å and 3 Ta at a mean 2.72 Å", "Voronoi_volume_A3": 12.6}, "guest_off_that_site_A": 1.78, "guest_to_neighbours_A": {"Si": [2.38, 2.45, 2.49, 2.75, 2.78, 2.92], "Co": [2.63, 2.71, 2.72, 2.74, 2.89]}, "guest_Voronoi_volume_A3": 14.4, "largest_move_of_the_host_A": 1.57, "guest_Bader_charge_e": -0.24, "segregation_energy_eV": -0.26}}, {"form": "in place of Si, 1.0 Å from the plane (the roomiest site)", "such_places_per_nm2": 1.17, "r²SCAN": {"site_without_the_guest": {"neighbours": "3 Co at a mean 2.28 Å, 3 Si at a mean 2.64 Å and 3 Ta at a mean 2.70 Å", "Voronoi_volume_A3": 14.0}, "guest_to_neighbours_A": {"Co": [2.4, 2.42, 2.47], "Ta": [2.57, 2.8, 2.83], "Si": [2.64, 2.73, 2.74]}, "guest_Voronoi_volume_A3": 15.4, "largest_move_of_the_host_A": 0.25, "guest_Bader_charge_e": -0.54, "segregation_energy_eV": 0.48}}], "lowest_form": {"segregation_energy_eV": {"r²SCAN": -0.8, "PBEsol": -0.84, "RPBE": -0.83}, "agreement": "The methods agree on the sign. In r²SCAN, PBEsol and RPBE the interface binds the guest. They span 0.04 eV, or 5% of the largest."}, "cohesion": {"method": "The cell is parted between its two materials by 13 Å of vacuum, with a dipole correction, and relaxed. The change in the work of separation is the guest's energy on the faces less that in its lowest form at the interface (Rice and Wang's measure), so a positive one strengthens it and a negative one embrittles it. This is ideal brittle parting, with no plasticity, and it matters only as far as the guest gathers there. r²SCAN relaxed 2 of the potential's forms on the faces. The two materials stay joined at the cell's second interface.", "lab_check": "This sort missed its lab check, of the sign of a guest's effect on adhesion. With the guest in the lowest form that counted on either face, r²SCAN (in some cases r²SCAN+rVV10) had the right sign in 12 of 13 cases where it lowers a measured adhesion, and in 6 of 11 where it raises one (3 of 11 before we found values on oxides' faces unsound, and stopped counting them). With the guest kept on the wire's face those were 9 of 13 and 9 of 11. Most of the measurements are loose, and a bare face can be far more reactive than a real one.", "with_the_guest_on_the_face_of_the_wire": {"form": "in place of Si, 0.7 Å beyond the outermost plane of the face of CoSi2", "r²SCAN": {"site_without_the_guest": {"neighbours": "3 Co at a mean 2.27 Å and 3 Si at a mean 2.59 Å"}, "guest_off_that_site_A": 0.73, "guest_to_neighbours_A": {"Co": [2.54, 2.54, 2.55], "Si": [3.09, 3.09, 3.09, 3.8, 3.81, 3.81, 3.83, 3.83, 3.84]}, "largest_move_of_the_host_A": 0.06, "guest_Bader_charge_e": 0.07, "change_in_work_function_eV": -0.36, "segregation_energy_eV": -1.33}, "change_in_work_of_separation_eV_per_guest": {"r²SCAN": -0.53, "PBEsol": -0.19, "RPBE": -0.47}, "at_this_coverage": {"r²SCAN": {"J_m2": -0.1, "percent_of_the_clean_work": -2.6}}, "agreement": "The methods agree on the sign. In r²SCAN, PBEsol and RPBE it lowers the work of this parting, which may not be the easiest. They span 0.34 eV, or 64% of the largest."}, "with_the_guest_on_the_face_of_the_other_material": "No form there counted, so there's no value, though that parting may be the easier one.", "notes_on_the_results": {"doubts": ["The clean CoSi2 parts more easily within itself, so this isn't where the joint would break, and its own atoms may also gain by staying on the other face."]}}, "structure": {"about": "The lowest form at the interface, relaxed in r²SCAN, in Å, from the guest outwards. The interface is normal to z.", "cell": [[9.396, 3.255, 0.0], [-7.517, 6.51, 0.0], [-0.164, 0.915, 26.537]], "atoms": "Ag 0.00 0.00 0.00; Co -0.04 -0.12 -2.50; Co -1.89 -1.31 1.13; Co -0.20 2.18 1.33; Co 2.02 -1.07 1.22; Si -0.04 2.03 -1.63; Si 1.91 1.26 1.26; Si 1.82 -1.16 -1.58; Si -1.88 -1.18 -1.56; Si 0.10 -2.39 1.35; Si -2.23 0.96 1.42; Si 1.78 3.20 -0.10; Si -1.90 3.14 -0.05; Si 3.69 -0.09 -0.08; Si -3.74 -0.14 -0.16; Si 1.83 -3.30 -0.09; Si 1.85 0.97 -3.16; Ta -0.22 -1.37 3.56; Si -1.90 1.00 -3.18; Si -1.95 -3.31 -0.05; Si -0.08 -2.29 -3.16; Ta -1.10 1.28 3.60; Ta 1.62 0.69 3.60; Co 1.81 3.14 -2.34; Co 3.75 2.14 0.56; Co -1.89 3.17 -2.32; Co -3.84 2.05 0.44; Co 3.72 -0.13 -2.34; Co 1.80 -3.34 -2.34; Co -3.76 -0.13 -2.41; Co -1.94 -3.37 -2.31; Si -0.15 4.33 1.32; Co -0.11 -4.47 0.79; Si 3.74 2.07 -1.68; Si -3.84 -2.16 1.32; Si -3.81 2.05 -1.76; Ta -3.01 -0.86 3.50; Si 3.76 -2.46 1.38; Si -0.05 -4.45 -1.58; Si -0.04 -0.13 -4.73; Ta 2.56 -1.99 3.58; Ta 0.81 3.41 3.51; N 0.10 0.20 5.06; Si -0.04 4.25 -3.14; Ta -2.08 -3.58 3.31; Si 3.72 -2.28 -3.13; Si -3.80 -2.31 -3.14; Ta 0.73 -4.16 3.46; Ta -3.95 1.84 3.41; N -1.80 -1.97 4.94; Ta 4.44 0.16 3.44; N 1.02 -2.53 4.99; N -2.72 0.75 4.97; Co 5.53 -1.10 0.96; N 2.92 -0.37 5.01; N -0.80 2.92 4.98; Co 1.85 0.96 -5.45; Co -1.93 0.97 -5.45; Si -5.62 1.05 1.35; N 2.00 2.35 5.00; Si 5.58 -1.19 -1.50; Si 1.83 3.13 -4.66; Co -0.05 -2.31 -5.45; Si -1.92 3.13 -4.65; Si 3.72 -0.13 -4.66; Si 1.83 -3.38 -4.67; Si -3.80 -0.12 -4.70; Si -1.92 -3.38 -4.65; Si -0.04 2.05 -6.19; Si -5.69 0.97 -3.14; Ta -0.22 -1.44 6.42; Si 1.84 -1.22 -6.21; Si -1.93 -1.22 -6.22; Ta -1.15 1.29 6.44; Ta 1.68 0.74 6.45; Ta -5.84 -0.41 3.47; Co -0.05 4.22 -5.42; N -4.59 -1.46 4.95; Ta 5.47 -2.51 3.42; Co 3.71 -2.30 -5.42; Co -3.80 -2.30 -5.43; N -3.63 3.45 4.94; Ta -3.04 -0.89 6.40; Ta 2.62 -1.99 6.42; Ta 0.74 3.46 6.41; N -5.53 1.27 4.92; Si 3.72 2.04 -6.21; Si -3.82 2.04 -6.19; N 5.75 -0.89 4.88; Ta -2.09 -3.60 6.36; Si -0.05 -4.47 -6.21; Ta -3.97 1.82 6.39; Ta -2.08 4.00 6.39; Ta 4.49 0.19 6.39; N 0.11 0.20 7.87; Co -5.70 0.96 -5.42; Si 1.86 0.92 -7.73; Si -1.93 0.93 -7.73; Si -0.05 -2.32 -7.74; N -1.78 -1.98 7.84; N 1.04 -2.53 7.86; N -2.72 0.74 7.86; N 2.94 -0.35 7.86; Si 5.59 -1.21 -6.18; N -0.83 2.92 7.86; N 1.99 2.37 7.88; Ta -5.84 -0.35 6.41; Co -0.01 2.01 -8.49; Si -0.04 4.20 -7.71; Co 1.83 -1.24 -8.53; Co -1.92 -1.23 -8.53; Si 3.70 -2.31 -7.71; Si -3.80 -2.29 -7.72; N -4.60 -1.43 7.87; Si -0.04 -0.15 -9.29; N -3.64 3.45 7.85; Ta -0.21 -1.43 9.30; Ta -1.15 1.29 9.31; Ta 1.68 0.74 9.33; Co 3.72 2.03 -8.52; Co -3.84 2.01 -8.49; Ta -6.79 2.36 6.39; Co -0.05 -4.48 -8.53; Si -5.71 0.93 -7.71; N -5.53 1.28 7.86; N 5.74 -0.89 7.84; Si -1.93 3.11 -9.08; Ta -3.03 -0.88 9.31; Ta 2.62 -1.98 9.30; N -8.35 1.83 4.91; Si 1.84 3.11 -9.28; Ta 0.73 3.45 9.32; Si 3.71 -0.15 -9.28; Si -3.80 -0.16 -9.29; Si 1.83 -3.41 -9.30; Si -1.93 -3.40 -9.30; Ta -2.09 -3.60 9.28; Co 5.59 -1.19 -8.49; Ta -3.97 1.83 9.32; Ta 4.49 0.20 9.32; Ta -2.09 4.00 9.32; N 0.12 0.20 10.72; Si -0.02 2.01 -10.73; Si 1.87 -1.25 -10.76; Si -1.94 -1.21 -10.77; N -1.78 -1.95 10.70; Ta -5.84 -0.34 9.36; N 1.03 -2.53 10.71; N -2.70 0.77 10.74; N 2.94 -0.36 10.74; N -0.83 2.93 10.76; N 1.99 2.37 10.81; Si 3.71 2.01 -10.77; Si -3.83 1.99 -10.74; N -8.35 1.83 7.84; Si -0.07 -4.53 -10.77; Co -0.04 -0.17 -11.76; Ta -6.79 2.36 9.31; Co -1.93 3.09 -11.27; N -3.64 3.44 10.75; N 1.02 5.08 10.73; N 4.81 1.84 10.80; Si -0.05 -2.33 -11.86; Si 5.58 -1.22 -10.74; N -5.54 1.28 10.80; N 5.73 -0.88 10.75; Co 3.62 -0.15 -11.70; Co 1.88 3.16 -11.70; Ta -1.07 1.29 12.16; Ta -0.21 -1.43 12.21; Co -3.77 -0.24 -11.71; Si 1.80 1.05 -12.17; Ta 1.68 0.70 12.22; Co 1.82 -3.42 -11.78; Si -1.97 1.08 -12.20; Co -1.93 -3.41 -11.78; Ta 2.58 -2.04 12.16; Ta -3.00 -0.86 12.21; Ta 0.75 3.50 12.25; Ta -3.94 1.79 12.24; Si -3.90 -2.42 -12.17; Si 3.87 -2.37 -12.20; Ta 4.44 0.20 12.25; Ta -2.09 4.00 12.30; Ta 3.55 2.91 12.46; Si -5.56 0.89 -12.17; Ta 7.26 -0.28 12.15; Ta -6.82 2.39 12.21; Si 7.36 -2.45 -12.20"}, "run_times": ["relaxations with the learned potential PET-MAD, which propose the guest's sites, 3 runs (96 to 189 atoms): 67 to 818 s each on 16 vCPUs (AMD EPYC).", "r²SCAN relaxation, 20 runs (96 to 189 atoms): 70 to 1,561 s each on 8 vCPUs (AMD EPYC, AMD EPYC 9755, Intel Xeon).", "r²SCAN single point, with a search for lower electronic states, in the DFT code, 2 runs (96 atoms): 477 to 515 s each on 8 vCPUs (AMD EPYC).", "PBEsol stresses of the perfect crystal, for its lattice, in the DFT code (3 atoms): 6 s on 16 vCPUs (AMD EPYC).", "PBEsol single point, with a search for lower electronic states, in the DFT code, 2 runs (96 atoms): 194 to 275 s each on 8 vCPUs (AMD EPYC).", "RPBE stresses of the perfect crystal, for its lattice, in the DFT code (3 atoms): 6 s on 16 vCPUs (AMD EPYC).", "RPBE single point, with a search for lower electronic states, in the DFT code, 2 runs (96 atoms): 215 to 225 s each on 8 vCPUs (AMD EPYC).", "r²SCAN single point, with a search for lower electronic states, in the DFT code, 2 runs (189 atoms): 69 to 684 s each on one H200.", "r²SCAN single point, with a search for lower electronic states, in the DFT code, 10 runs (189 atoms): 72 to 539 s each on one H100.", "PBEsol single point, with a search for lower electronic states, in the DFT code, 3 runs (189 atoms): 33 to 46 s each on one H100.", "PBEsol single point, with a search for lower electronic states, in the DFT code, 2 runs (189 atoms): 41 to 43 s each on one H200.", "RPBE single point, with a search for lower electronic states, in the DFT code, 3 runs (189 atoms): 34 to 48 s each on one H100.", "RPBE single point, with a search for lower electronic states, in the DFT code, 2 runs (189 atoms): 30 to 46 s each on one H200.", "r²SCAN relaxation (189 atoms): 21 s on one H200.", "r²SCAN relaxation, 3 runs (189 atoms): 19 to 23 s each on one H100."]}